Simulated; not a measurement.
{"formula": "C14H20ClN", "space_group": "P2_1", "property": "spin–orbit splittings at the band edges", "method": {"name": "r²SCAN with spin–orbit coupling", "program": "dft", "known_error": "In our tests on 11 semiconductors with no atom heavier than tellurium, r²SCAN's split-off energies were typically 5% under the measured ones (in Carrier and Wei, arXiv:cond-mat/0403409), while its gaps are usually too narrow, and its spin splittings have had only one test against measurement (Sakano et al., arXiv:1205.3005)."}, "notes": ["The bands, and so the gap, were made self-consistent with spin–orbit coupling, with no atom moved.", "Coordinates of k are in the reciprocal axes of the conventional cell.", "The remaining notes are on the crystal's structure and ground state.", "In a crystal of molecules, the gap in r²SCAN+rVV10 was typically 35 to 45% narrower than by G₀W₀ in our tests."], "structure": {"cell": {"a": 8.135, "b": 6.978, "c": 11.218, "beta": 102.1}, "sites": [["C", "2a", 0.0052, 0, 0.3864], ["C", "2a", 0.053, 0.2792, 0.7967], ["C", "2a", 0.0649, 0.4832, 0.7506], ["C", "2a", 0.1274, 0.7061, 0.2316], ["C", "2a", 0.1529, 0.8721, 0.4353], ["C", "2a", 0.1731, 0.7726, 0.019], ["C", "2a", 0.2067, 0.729, 0.3649], ["C", "2a", 0.234, 0.8888, 0.5577], ["C", "2a", 0.3163, 0.8478, 0.9632], ["C", "2a", 0.334, 0.6023, 0.4187], ["C", "2a", 0.364, 0.7673, 0.6098], ["C", "2a", 0.4143, 0.758, 0.1761], ["C", "2a", 0.4141, 0.6221, 0.5399], ["C", "2a", 0.4731, 0.8467, 0.0682], ["H", "2a", 0.0033, 0.0811, 0.2009], ["H", "2a", 0.0395, 0.1489, 0.4101], ["H", "2a", 0.052, 0.8403, 0.9847], ["H", "2a", 0.0938, 0.4654, 0.5639], ["H", "2a", 0.1082, 0.2684, 0.8942], ["H", "2a", 0.125, 0.1818, 0.7505], ["H", "2a", 0.134, 0.5555, 0.2059], ["H", "2a", 0.1588, 0.6172, 0.0097], ["H", "2a", 0.1961, 0.5295, 0.7707], ["H", "2a", 0.1925, 1.0002, 0.6123], ["H", "2a", 0.2267, 0.9592, 0.1652], ["H", "2a", 0.2887, 0.9929, 0.9291], ["H", "2a", 0.3328, 0.7583, 0.887], ["H", "2a", 0.3691, 0.4872, 0.3641], ["H", "2a", 0.429, 0.7847, 0.7041], ["H", "2a", 0.4201, 0.6015, 0.176], ["H", "2a", 0.4231, 0.2673, 0.9556], ["H", "2a", 0.4775, 0.8133, 0.2645], ["H", "2a", 0.4852, 0.4934, 0.9098], ["H", "2a", 0.5164, 0.5266, 0.5792], ["N", "2a", 0.2308, 0.8098, 0.1531], ["Cl", "2a", 0.2639, 0.25, 0.146]], "relaxed_in": "r²SCAN+rVV10", "starting_structure": "a measured one from the Crystallography Open Database"}, "values": {"r²SCAN_gap_without_the_coupling_eV": 4.37, "r²SCAN_gap_with_the_coupling_eV": 4.37, "valence_top_at": "zone-boundary point k = (0.5, 0, −0.5)", "conduction_bottom_at": "near k = (0.5, 0.46, −0.5)", "valence_spin_splitting_meV": 0, "valence_spin_splitting_coefficient_α_eV_Å": "under 0.05", "conduction_spin_splitting_meV": 0}, "ground_state": {"method": "r²SCAN+rVV10", "program": "dft", "energy_above_hull_meV_per_atom": 117, "magnetic_order": "none"}, "notes_on_the_results": {"notes": ["Without the coupling, neither edge is a threefold level that lies clear of the other bands, so no split-off energy is given.", "Spins at the valence edge: the band's two branches lie within 1 meV of each other. Near the zone-boundary point k = (0.5, 0, −0.5) they have no splitting that is linear in k, or one with a coefficient under 0.05 eV Å.", "Spins at the conduction edge: the band's two branches lie within 1 meV of each other. The edge lies 0.038 Å⁻¹ from the zone-boundary point k = (0.5, 0.5, −0.5), where time reversal makes them meet, and 1.3 meV lower than the band there. That is more than the splitting, so the edge has been moved by something else, and no linear coefficient describes it."]}, "run_times": {"this_property": ["r²SCAN single point, 2 runs (72 atoms): 18 s (18 k-points) and 23 s (60 k-points) on 16 vCPUs.", "r²SCAN single point with band energies, 2 runs (72 atoms, 18 k-points): 25 s (bands at 45 k-points) and 37 s (bands at 38 k-points) on 16 vCPUs.", "r²SCAN+SOC single point with band energies (72 atoms, 18 k-points, with a search for the band edges over many further k-points): 2.9 min on 16 vCPUs (Intel Xeon).", "Together these used 73 vCPU-minutes."]}}